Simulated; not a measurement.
{"formula": "Am3O4Br", "space_group": "Cmcm", "property": "orbital make-up of the electronic states", "method": {"name": "r²SCAN, with Löwdin's projections of the states", "program": "our DFT code", "known_error": "In our tests on 61 crystals, our DFT code and VASP agreed within 0.05 eV on a centre and 1 point on a share nine times in ten, but another choice of orbitals often changes a share by 10 to 60% of itself, and typically moves a centre by 0.1 eV, or by 0.3 for an early metal's d and 0.7 for a metal's p."}, "notes": ["Our DFT code projects the states on free atoms' orbitals, made orthogonal by Löwdin's method, and our own script averages over energy, so counts and shares are approximate.", "A shell's centre is the mean energy of the middle 80% of its filled states, over all its element's atoms, and its marks are the means around their 10% and 90% points. Its count includes its share of the bonds, so a formally empty shell has one too.", "What a shell has below the lowest energy that is counted, as in the 2s bands of N, O and F, is left out, so its count can be short.", "Energies are from the valence-band top, and states are counted down to −12 eV. A shell may have gaps between its marks, so its centre is a mean and needn't be a level. Weight in a distant band can pull a mark far out, and the centre too.", "In reality the 5f states of Am are much changed by spin–orbit coupling and by correlation, which are left out, so their figures are only a rough guide.", "The shares of the highest filled and the lowest empty state are means over any states that are degenerate with them. Those within 0.3 eV can differ, since a flatter band nearby can outweigh that state.", "The rest of the states lies in shells that aren't named, such as most elements' outer s, or in no orbital, as between the atoms. Most metals' empty p shells aren't projected on, so their neighbours' counts and shares take in part of that weight.", "The d shell of Am is wide enough to take in part of the neighbours' states, so its weight in the filled states can be too high.", "These states are calculated without spin–orbit coupling, which would split Br 4p.", "The remaining notes are on the crystal's structure and ground state.", "Nearly all the compounds of Am from which the hull is built are copies of like elements' compounds, so a missing competing phase is likelier than usual.", "A partly filled 5f shell has several states in r²SCAN, and a calculation can end in one that is up to 0.1 eV per atom above the lowest, with another gap and another ranking of the magnetic orders. In our tests against measurement, r²SCAN bound trivalent americium too weakly, by about 0.8 eV for each Am atom, and tetravalent by 0.4. So it can make americium divalent where it really isn't.", "The ground state's moments on americium are the spins alone, without the orbital moments that spin–orbit coupling brings. In trivalent americium, the usual kind, the orbital moment cancels the spin, so americium may really have no moment.", "r²SCAN puts the filled 5f levels of americium too high and the empty ones too low, so the real gap may be much wider than r²SCAN's, as it was by 1.5 to 2 eV in our tests of three dioxides.", "The ground state's two gaps alone don't show whether spin–orbit coupling has inverted the bands.", "With spin–orbit coupling a gap in r²SCAN is usually too narrow, unless the bands are inverted, so it needn't be nearer the real one than the gap without.", "r²SCAN can choose the wrong magnetic order, or give one to a crystal that really has none."], "structure": {"cell": {"a": 4.213, "b": 12.106, "c": 11.848}, "sites": [["Am", "4c", 0, 0.3729, 0.25], ["Am", "8f", 0, 0.3258, 0.5983], ["O", "4c", 0, 0.5651, 0.25], ["O", "4c", 0, 0.8046, 0.25], ["O", "8f", 0, 0.2645, 0.087], ["Br", "4a", 0, 0, 0]], "relaxed_in": "r²SCAN", "starting_structure": "a guess, made by putting other elements into another crystal's structure, with its cell estimated from like compounds, by learned potentials and a fit to DFT's volumes"}, "values": {"filled_shells": {"Am 6d": {"electrons_per_atom": 1.2, "centre_eV": -4.34, "lower_mark_eV": -5.3, "upper_mark_eV": -2.4}, "Am 5f": {"electrons_per_atom": 6.3, "centre_eV": -0.74, "lower_mark_eV": -2.6, "upper_mark_eV": -0.2}, "O 2p": {"electrons_per_atom": 4.7, "centre_eV": -3.9, "lower_mark_eV": -5.1, "upper_mark_eV": -2.7}, "Br 4p": {"electrons_per_atom": 5.3, "centre_eV": -4.1, "lower_mark_eV": -5.1, "upper_mark_eV": -3.1}}, "shares_within_0.3_eV_of_the_valence_band_top_percent": {"Am 5f": 87, "O 2p": 8, "Am 6d": 2, "Br 4p": 1, "the rest": 2}, "shares_within_0.3_eV_of_the_conduction_band_bottom_percent": {"Am 5f": 83, "O 2p": 11, "Am 6d": 3, "Br 4p": 1, "the rest": 2}, "shares_of_the_highest_filled_state_percent": {"Am 5f": 81, "O 2p": 13, "Br 4p": 2, "Am 6d": 1, "the rest": 3}, "shares_of_the_lowest_empty_state_percent": {"Am 5f": 86, "O 2p": 10, "Am 6d": 4, "the rest": 1}, "other_spins_edge_below_the_valence_band_top_eV": 2.61, "other_spins_edge_above_the_conduction_band_bottom_eV": 1.69, "top_and_bottom_have_opposite_spins": false}, "ground_state": {"method": "r²SCAN", "program": "our DFT code", "energy_above_hull_meV_per_atom": 0, "magnetic_order": "ferromagnetic"}, "run_times": {"this_property": ["Our DFT code, r²SCAN single point with density of states (16 atoms, 192 k-points, 980-point k-mesh for the density of states, spin-polarised): 2.3 min on 16 vCPUs (AMD EPYC)."]}}